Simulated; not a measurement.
{"formula": "V2CAs", "space_group": "P6_3/mmc", "property": "sound speeds, the Debye temperature, and rough estimates of the thermal conductivity", "method": {"name": "Christoffel's equation for sound, starting from the crystal as relaxed in AM05", "program": "VASP 6.6.1", "run_in": "AM05", "by_quantity": ["Debye temperature, longitudinal speed of sound, transverse speed of sound: AM05, from the elastic constants"], "in_general": "The elastic constants, from strained cells in the ground state's own method, give the speeds and the Debye temperature. Cahill's model gives the conductivity of a glass, and Slack's formula a rough one for the crystal, with no scattering calculated and the anharmonicity guessed from Poisson's ratio. In our test on 51 measured crystals, with r²SCAN's elastic constants, Slack's was typically off by a factor of 2.6, either way. The ground state's own program gives the stresses. Our own scripts fit the elastic constants to them, and apply the published formulas."}, "structure": {"cell": {"a": 3.062, "c": 11.299}, "sites": [["V", "4f", "1/3", "2/3", 0.5914], ["C", "2a", 0, 0, 0], ["As", "2c", "1/3", "2/3", 0.25]], "relaxed_in": "AM05", "starting_structure": "a calculated one from the Materials Project"}, "values": {"longitudinal_sound_speed_of_a_polycrystal_in_km/s": 7.6, "shear_sound_speed_of_a_polycrystal_in_km/s": 4.35, "Debye_mean_of_the_sound_speeds_in_km/s": 4.79, "highest_sound_speed_in_any_direction_in_km/s": 8.06, "lowest_sound_speed_in_any_direction_in_km/s": 3.62, "acoustic_impedance_of_a_polycrystal_in_MRayl": 52.0, "Debye_temperature_from_the_elastic_constants_in_K": 633, "least_lattice_thermal_conductivity_at_300_K_by_Cahill's_model_in_W/(m_K)": 1.37, "lattice_thermal_conductivity_at_300_K_by_Slack's_formula_in_W/(m_K)": null}, "notes_on_the_results": {"notes": ["Sound, from the elastic constants by VASP's AM05: in a polycrystal 7.60 km/s lengthwise and 4.35 in shear, from a bulk modulus of 222 GPa, a shear modulus of 129 GPa and a density of 6.84 g/cm³. Its acoustic impedance is 52.0 MRayl.", "The three waves' speeds in km/s are 7.24, 5.17 and 4.11 along a; 7.10, 5.17 and 5.17 along c. Over all directions they range from 3.62 to 8.06.", "Debye temperature: 633 K, from a mean speed of 4.79 km/s, which is over the single crystal's directions and weights the slowest waves most.", "Cahill's model gives 1.37 W/(m K) at 300 K for the conductivity that its lattice would have as a glass, which is roughly the least that it could have.", "In AM05 it is a metal, whose electrons carry and scatter heat, so Slack's estimate is left out."]}, "run_times": {"this_calculation": ["The learned potential PET-OMat, finite-difference Hessian to precondition DFT's relaxation, 4 runs (8 atoms): 10 to 11 s each on 4 vCPUs (Intel Xeon), summing to 41 s.", "VASP, AM05 relaxation in a fixed cell for the elastic constants, 4 runs (8 atoms, 2,904 k-points): from 3.1 min (2 steps) to 38 min (4 steps) on 16 vCPUs, summing to 65 min.", "Together these used 17 vCPU-hours."]}}